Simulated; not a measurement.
{"material": "amorphous Zr₀.₆Ga₀.₄O₁.₈ on 4H-SiC", "family": "amorphous insulators on GaN and silicon carbide", "design": {"channel": "4H-SiC", "host": "Zr", "guest": "Ga", "share": 0.4, "nitrogen": 0}, "what": "one cell of amorphous Zr₀.₆Ga₀.₄O₁.₈", "formula": "Ga16Zr24O72", "method": "Quenched from the melt with the learned potential PET-MAD, which also gave the vibrations, and relaxed with its cell in r²SCAN (our DFT code). The gap with vibrations is from one snapshot, so its difference from the gap at rest is noisy. A gap is at Γ. It passes over one filled level for every 20 anions, and up to as many empty ones that are spread over fewer than ten atoms. The optical permittivity is from r²SCAN in VASP.", "check_against_measurements": {"summary": "Barriers for holes were compared with 18 photoemission values from three groups, mostly of simple oxides on GaN. A change of insulator within one group's values was 0.63 eV off, against 1.03 eV for predicting no change, but among the metal oxides alone it was hardly better than predicting no change. Barriers for electrons failed the same check (1.6 eV off, no better than no change), and oxynitrides, the interface's own dipole and the other properties are unchecked.", "properties": {"barrier for holes": {"bar": "missed, with an error in a change of 0.63 eV, where 0.5 was allowed and predicting no change gives 1.03", "least_change_taken_as_resolved": "0.65 eV"}}, "failed": {"barrier for electrons": "an error in a change of 1.63 eV, against a bar of 0.50 and 1.60 for predicting no change"}}, "known_limit": "Against 12 measured cases on GaN and SiC, ten of this method's conduction edges were within about 0.8 eV, as often high as low. MgO's was about 3 eV too low, and that of an oxide of Al and Ti 1.5 eV too high. So a change in the barrier for electrons between insulators was no better than predicting none.", "caveats": ["By our own rule, a cell is partly crystallised if its cations' strongest Bragg peak is over half a perfect crystal's. Glassy ones have 0.15 to 0.4 of it, and some lie between.", "The hybrid's gaps of these glasses can miss those of real films by about 2 eV either way. Silica's is 9.9 eV against a measured 8.9 (Afanas'ev and Stesmans, 2000), and MgO's barriers on GaN are 2.3 eV for holes and 0.1 for electrons, against a measured 1.2 and 2.8 (Supardan and colleagues, 2019)."], "quench_ps": 13.8, "partly_crystallised": true, "density_g_cm3": 5.161, "optical_permittivity_zz": 4.16, "gap_ev": {"r2scan": 3.921, "hse06": 5.038, "dielectric_dependent_pbe0": 5.697, "dielectric_dependent_pbe0_with_vibrations": 5.34}, "cations": {"Ga": {"anions_around": 4.438, "median_bond_angstrom": 1.877}, "Zr": {"anions_around": 6.542, "median_bond_angstrom": 2.133}}, "largest_force_left_ev_angstrom": 0.016, "structure_from_learned_potential": {"lattice_angstrom": [[11.274, 0.0, 0.0], [0.0, 11.274, 0.0], [0.0, 0.0, 11.274]], "sites_fractional": [["Ga", 0.7029, 0.8013, 0.9091], ["O", 0.7651, 0.194, 0.1203], ["Zr", 0.0905, 0.9195, 0.0054], ["O", 0.4057, 0.3316, 0.6744], ["Zr", 0.0619, 0.7265, 0.4216], ["Ga", 0.8371, 0.3344, 0.0648], ["Ga", 0.0696, 0.4546, 0.0956], ["O", 0.6583, 0.6109, 0.83], ["O", 0.2229, 0.4773, 0.5686], ["O", 0.3381, 0.9791, 0.6122], ["O", 0.4703, 0.764, 0.5588], ["Zr", 0.4771, 0.5642, 0.2625], ["Zr", 0.6493, 0.211, 0.5698], ["O", 0.9976, 0.3355, 0.014], ["O", 0.0144, 0.1309, 0.5408], ["O", 0.0056, 0.595, 0.8234], ["O", 0.9817, 0.057, 0.8936], ["Zr", 0.6195, 0.5585, 0.0038], ["O", 0.4335, 0.6118, 0.0714], ["Ga", 0.846, 0.4561, 0.5487], ["O", 0.2602, 0.7185, 0.7278], ["O", 0.5853, 0.9681, 0.3424], ["Ga", 0.7791, 0.3008, 0.7817], ["Zr", 0.1865, 0.0425, 0.5066], ["O", 0.7698, 0.4533, 0.9612], ["O", 0.7008, 0.986, 0.1323], ["O", 0.7768, 0.588, 0.6393], ["O", 0.1856, 0.5526, 0.0384], ["O", 0.3242, 0.971, 0.3875], ["O", 0.9755, 0.3718, 0.4505], ["Zr", 0.1385, 0.1905, 0.93], ["Zr", 0.2216, 0.3525, 0.7025], ["O", 0.5046, 0.7337, 0.2904], ["O", 0.5716, 0.1466, 0.7313], ["O", 0.286, 0.7935, 0.943], ["Zr", 0.4723, 0.9263, 0.4836], ["Ga", 0.9178, 0.7103, 0.1231], ["O", 0.9521, 0.551, 0.1552], ["Zr", 0.0048, 0.9714, 0.2711], ["O", 0.6317, 0.8159, 0.7604], ["O", 0.885, 0.4088, 0.7122], ["O", 0.1255, 0.1258, 0.3422], ["Zr", 0.8372, 0.5548, 0.8148], ["Ga", 0.3197, 0.9668, 0.2228], ["O", 0.816, 0.702, 0.9734], ["O", 0.4334, 0.979, 0.8108], ["Ga", 0.0158, 0.8436, 0.6824], ["Zr", 0.2378, 0.4514, 0.3776], ["Zr", 0.7759, 0.9335, 0.5101], ["Zr", 0.817, 0.0649, 0.001], ["O", 0.7497, 0.7182, 0.2143], ["Ga", 0.4414, 0.1964, 0.3528], ["O", 0.8249, 0.938, 0.3394], ["O", 0.242, 0.1941, 0.5946], ["Zr", 0.2711, 0.8986, 0.7789], ["Zr", 0.2098, 0.2226, 0.2055], ["Ga", 0.5093, 0.4282, 0.7533], ["O", 0.8823, 0.9404, 0.6595], ["Zr", 0.9661, 0.1088, 0.7095], ["O", 0.804, 0.1747, 0.6758], ["O", 0.2304, 0.7357, 0.4731], ["O", 0.604, 0.4711, 0.1591], ["O", 0.8287, 0.3806, 0.2373], ["O", 0.3376, 0.4521, 0.2062], ["O", 0.1017, 0.5638, 0.3508], ["O", 0.3695, 0.1277, 0.2154], ["O", 0.7062, 0.7642, 0.489], ["O", 0.1051, 0.3703, 0.2417], ["O", 0.1121, 0.1192, 0.0969], ["O", 0.617, 0.9705, 0.5934], ["O", 0.9895, 0.7264, 0.5813], ["O", 0.2533, 0.4783, 0.8372], ["O", 0.4974, 0.4464, 0.9177], ["O", 0.9334, 0.9525, 0.0951], ["Zr", 0.3347, 0.4548, 0.013], ["O", 0.0871, 0.8281, 0.8292], ["O", 0.4369, 0.8946, 0.1377], ["Zr", 0.1532, 0.656, 0.8854], ["Zr", 0.6215, 0.6795, 0.6464], ["O", 0.1219, 0.9759, 0.6702], ["O", 0.8739, 0.5735, 0.4179], ["O", 0.2902, 0.2214, 0.8277], ["O", 0.2435, 0.3023, 0.0404], ["O", 0.053, 0.7447, 0.0269], ["O", 0.6485, 0.3602, 0.7078], ["O", 0.7296, 0.3553, 0.484], ["O", 0.5865, 0.7619, 0.0208], ["O", 0.3039, 0.2845, 0.3698], ["O", 0.0685, 0.9162, 0.4314], ["O", 0.5969, 0.2446, 0.3142], ["Ga", 0.5943, 0.9826, 0.7656], ["Zr", 0.3287, 0.6396, 0.5787], ["O", 0.4848, 0.5651, 0.6668], ["O", 0.0714, 0.2494, 0.7673], ["O", 0.1714, 0.9182, 0.1772], ["O", 0.3808, 0.5482, 0.4157], ["Ga", 0.4155, 0.7734, 0.0333], ["O", 0.6279, 0.5366, 0.373], ["Ga", 0.6858, 0.3902, 0.3166], ["Ga", 0.7423, 0.6566, 0.3677], ["Zr", 0.6147, 0.8464, 0.2051], ["Ga", 0.9859, 0.2168, 0.4069], ["O", 0.7485, 0.1105, 0.4622], ["O", 0.9095, 0.1366, 0.2891], ["O", 0.9822, 0.7812, 0.2644], ["O", 0.4822, 0.1425, 0.5054], ["Ga", 0.9567, 0.4731, 0.3095], ["O", 0.7113, 0.9703, 0.8906], ["O", 0.8106, 0.2252, 0.9154], ["Zr", 0.7295, 0.1002, 0.276], ["Zr", 0.3923, 0.1446, 0.6986], ["O", 0.2093, 0.0185, 0.9046]]}, "structure_after_r2scan": {"lattice_angstrom": [[11.176, 0.052, -0.099], [0.052, 11.508, -0.177], [-0.099, -0.177, 11.154]], "sites_fractional": [["Ga", 0.708, 0.8019, 0.9094], ["O", 0.7711, 0.1903, 0.1277], ["Zr", 0.0938, 0.9294, 0.999], ["O", 0.413, 0.3268, 0.6806], ["Zr", 0.0639, 0.728, 0.422], ["Ga", 0.8372, 0.3306, 0.0641], ["Ga", 0.0765, 0.4498, 0.0892], ["O", 0.6644, 0.6183, 0.8393], ["O", 0.2289, 0.4707, 0.5666], ["O", 0.338, 0.9741, 0.606], ["O", 0.466, 0.7505, 0.5764], ["Zr", 0.478, 0.5863, 0.2715], ["Zr", 0.6499, 0.2214, 0.5707], ["O", 0.0003, 0.3301, 0.0114], ["O", 0.0182, 0.1303, 0.5388], ["O", 0.0037, 0.6029, 0.8249], ["O", 0.9801, 0.0631, 0.8907], ["Zr", 0.6344, 0.5714, 0.0242], ["O", 0.4401, 0.6255, 0.079], ["Ga", 0.847, 0.4523, 0.5457], ["O", 0.2568, 0.717, 0.7326], ["O", 0.5782, 0.9719, 0.343], ["Ga", 0.7872, 0.3024, 0.7855], ["Zr", 0.1878, 0.0401, 0.5039], ["O", 0.7744, 0.4588, 0.9683], ["O", 0.6967, 0.9844, 0.1326], ["O", 0.7765, 0.5792, 0.6394], ["O", 0.1867, 0.5513, 0.0331], ["O", 0.3193, 0.9668, 0.3843], ["O", 0.9753, 0.3706, 0.4476], ["Zr", 0.1492, 0.1933, 0.9248], ["Zr", 0.2309, 0.3482, 0.6999], ["O", 0.4859, 0.7606, 0.3238], ["O", 0.5821, 0.138, 0.7263], ["O", 0.2856, 0.8027, 0.9405], ["Zr", 0.463, 0.8885, 0.4672], ["Ga", 0.9425, 0.7031, 0.1111], ["O", 0.9589, 0.5484, 0.1493], ["Zr", 0.9935, 0.9632, 0.2708], ["O", 0.6485, 0.8142, 0.7537], ["O", 0.8888, 0.4085, 0.7157], ["O", 0.1263, 0.1289, 0.3397], ["Zr", 0.8382, 0.5515, 0.8179], ["Ga", 0.3148, 0.9681, 0.2201], ["O", 0.8175, 0.7037, 0.9886], ["O", 0.4372, 0.9758, 0.8066], ["Ga", 0.0091, 0.8489, 0.6801], ["Zr", 0.2422, 0.4572, 0.3728], ["Zr", 0.7606, 0.9302, 0.5076], ["Zr", 0.8159, 0.067, 0.0004], ["O", 0.6915, 0.6903, 0.2148], ["Ga", 0.4432, 0.1978, 0.3535], ["O", 0.8111, 0.928, 0.3348], ["O", 0.2487, 0.19, 0.589], ["Zr", 0.2727, 0.8995, 0.7718], ["Zr", 0.2082, 0.2207, 0.2058], ["Ga", 0.5115, 0.4279, 0.7642], ["O", 0.8767, 0.946, 0.6528], ["Zr", 0.9688, 0.1086, 0.7065], ["O", 0.8117, 0.1823, 0.6743], ["O", 0.2309, 0.735, 0.4827], ["O", 0.5944, 0.47, 0.1648], ["O", 0.8256, 0.3865, 0.2321], ["O", 0.3405, 0.4761, 0.2098], ["O", 0.0992, 0.5645, 0.3543], ["O", 0.3664, 0.1234, 0.218], ["O", 0.6996, 0.7582, 0.49], ["O", 0.1081, 0.3732, 0.239], ["O", 0.1221, 0.1183, 0.087], ["O", 0.5972, 0.9532, 0.5834], ["O", 0.9838, 0.7317, 0.5761], ["O", 0.262, 0.4744, 0.8348], ["O", 0.5048, 0.4583, 0.9274], ["O", 0.9348, 0.9563, 0.0893], ["Zr", 0.343, 0.4597, 0.0188], ["O", 0.0826, 0.8317, 0.8267], ["O", 0.4347, 0.8931, 0.1391], ["Zr", 0.1562, 0.6607, 0.8841], ["Zr", 0.6211, 0.6715, 0.6504], ["O", 0.1205, 0.9732, 0.6657], ["O", 0.8693, 0.5685, 0.4143], ["O", 0.2996, 0.216, 0.8254], ["O", 0.2511, 0.3083, 0.0448], ["O", 0.0692, 0.7515, 0.0255], ["O", 0.6518, 0.3605, 0.7156], ["O", 0.7292, 0.3541, 0.4786], ["O", 0.5876, 0.772, 0.0159], ["O", 0.3098, 0.2943, 0.3588], ["O", 0.0683, 0.9135, 0.4259], ["O", 0.5961, 0.2436, 0.3057], ["Ga", 0.5969, 0.9753, 0.7578], ["Zr", 0.328, 0.6302, 0.5893], ["O", 0.4849, 0.5588, 0.6763], ["O", 0.0775, 0.2475, 0.7643], ["O", 0.1643, 0.9214, 0.1764], ["O", 0.3815, 0.5583, 0.4199], ["Ga", 0.4187, 0.7769, 0.025], ["O", 0.6184, 0.5331, 0.3839], ["Ga", 0.6768, 0.3915, 0.3076], ["Ga", 0.7344, 0.6487, 0.3712], ["Zr", 0.6089, 0.8529, 0.2072], ["Ga", 0.9885, 0.2162, 0.4079], ["O", 0.7381, 0.1042, 0.4679], ["O", 0.9039, 0.1248, 0.3001], ["O", 0.971, 0.7761, 0.2598], ["O", 0.4846, 0.1642, 0.5089], ["Ga", 0.9577, 0.4724, 0.3062], ["O", 0.713, 0.9684, 0.8904], ["O", 0.8, 0.2288, 0.9219], ["Zr", 0.7217, 0.0995, 0.2781], ["Zr", 0.4012, 0.1383, 0.6923], ["O", 0.2118, 0.0199, 0.8963]]}, "run_times": ["r²SCAN and HSE06 on the channel's crystal in our DFT code (8 atoms): 8 s on 16 vCPUs (Intel Xeon).", "melt, quench and vibrations of the glass with PET-MAD, 6 runs (112 atoms): 2,018 to 3,136 s each on 4 vCPUs (AMD EPYC).", "r²SCAN relaxation of the glass in our DFT code, 6 runs (112 atoms): 100 to 1,210 s each on 16 vCPUs (AMD EPYC, Intel Xeon).", "levels of the glass in our DFT code, once with HSE06 and twice with dielectric-dependent PBE0, 6 runs (112 atoms): 332 to 694 s each on 16 vCPUs (AMD EPYC, Intel Xeon).", "melt and quench of the insulator on the channel with PET-MAD, 10 runs (278 atoms): 1,293 to 3,552 s each on 16 vCPUs (AMD EPYC).", "r²SCAN relaxation of the stack in our DFT code, 10 runs (374 atoms): 189 to 308 s each on 16 vCPUs (AMD EPYC, Intel Xeon)."]}